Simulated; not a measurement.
{"formula": "BaZnSbH", "space_group": "P4/nmm", "property": "relaxed structure and formation energy", "method": {"name": "r²SCAN", "program": "dft", "known_error": "On compounds other than oxides and halides in our tests, it missed measured formation enthalpies by 0.06 eV per atom and volumes by 1.6% on average. Its competing phases and elements may have used any of our builds. Put on one zero, their energies agreed within 0.13 meV per atom in nine of ten, but about one magnetic run in fifty ended in another state."}, "notes": ["A learned potential took the relaxation's first steps, and DFT finished it. No distortion of lower symmetry was looked for, except any that an order of spins or orbitals brings, so the crystal may be unstable against one.", "The values with spin–orbit coupling rest on a further run, with no atom moved. All the others leave it out.", "The hull is built from a list of measured and predicted phases of these elements, in the same method. Most of those were relaxed by a learned potential and then loosely by DFT, which in a few left the potential's cell as it was.", "The formation energy leaves out zero-point energy, which matters with so much hydrogen.", "The formation energy is relative to bcc Ba, hcp Zn, rhombohedral Sb and H₂ molecules."], "caution": "Some of these results are doubtful; see the notes after them.", "values": {"formation_energy_eV_per_atom": -0.69, "energy_above_hull_meV_per_atom": 129, "cohesive_energy_eV_per_atom": 2.79, "band_gap_eV": 0.0, "states_at_fermi_level_per_eV_per_atom": null, "unenhanced_sommerfeld_coefficient_mJ_per_K2_per_mol_of_atoms": null, "density_g_per_cm3": 5.64, "volume_Å3_per_atom": 23.96, "magnetic_order": "none", "formation_energy_with_spin_orbit_eV_per_atom": -0.691, "band_gap_with_spin_orbit_eV": 0.0, "states_at_fermi_level_with_spin_orbit_per_eV_per_atom": null, "dimensions_of_bonding": 3, "is_polar": false, "nearest_neighbours_Å": {"Ba–H": 2.67, "Zn–Sb": 2.76}, "neighbours": {"Ba": "4 H at 2.67 Å and 4 Sb at 3.61 Å", "Zn": "4 Sb at 2.76 Å and 4 Zn at 3.17 Å", "Sb": "4 Zn at 2.76 Å and 4 Ba at 3.61 Å", "H": "4 Ba at 2.67 Å [HBa₄ tetrahedron, angles 107 to 115°]"}, "lowest_mixture_of_other_formulas": [{"formula": "BaZnH4", "space_group": "Pnma", "share_of_atoms": 0.375, "formation_energy_eV_per_atom": -0.453, "structure_is_from": "Alexandria"}, {"formula": "Ba2ZnSb2", "space_group": "Ibam", "share_of_atoms": 0.312, "formation_energy_eV_per_atom": -1.082, "structure_is_from": "the Materials Project"}, {"formula": "BaZn2Sb2", "space_group": "Pnma", "share_of_atoms": 0.312, "formation_energy_eV_per_atom": -0.673, "structure_is_from": "the Materials Project"}], "energy_above_that_mixture_meV_per_atom": 28}, "structure": {"origin_choice": 2, "cell": {"a": 4.489, "c": 9.513}, "sites": [["Ba", "2c", 0.25, 0.25, 0.3488], ["Zn", "2a", 0.75, 0.25, 0], ["Sb", "2c", 0.25, 0.25, 0.8314], ["H", "2b", 0.75, 0.25, 0.5]], "relaxed_in": "r²SCAN", "before_relaxation": {"source": "a calculated one, made by putting other elements into a structure from the Materials Project or the Crystallography Open Database and relaxing it with the learned potential PET-OMat", "space_group": "P4/nmm", "origin_choice": 2, "cell": {"a": 4.637, "c": 8.877}, "sites": [["Ba", "2c", 0.25, 0.25, 0.3477], ["Zn", "2a", 0.75, 0.25, 0], ["Sb", "2c", 0.25, 0.25, 0.8235], ["H", "2b", 0.75, 0.25, 0.5]]}}, "notes_on_the_results": {"notes": ["Through its 4 H, Ba shares edges with 4 Ba, and corners with 4 Ba (Ba–H–Ba 115°). That count leaves out Zn and Sb.", "The crystal lies 129 meV per atom above another structure of this formula, one from our own calculations in space group P3m1. That structure has a formation energy of −0.819 eV per atom and 23.5 Å³ per atom, and is listed with 4 atoms in its primitive cell. On its own mesh of k-points, that structure's gap is 1.4 eV in r²SCAN.", "No moments survive from a start with parallel spins.", "Any gap is under 0.05 eV, as the valence and conduction bands touch or nearly do.", "With spin–orbit coupling it has no gap, as the valence and conduction bands overlap by at least 0.07 eV. Without it there is none, as they overlap by at least 0.02 eV. The two overlaps come from different k-points, so a change in them needn't all be the coupling's.", "Its bands, in r²SCAN, touch or overlap only slightly, and that functional can close a real gap.", "No value is given for the states at the Fermi level or the Sommerfeld coefficient, since the states vary too steeply with energy there for an average to describe them."]}, "run_times": {"relaxation_and_ground_state": ["The learned potential PET-MAD, first guess at the structure, which DFT may not use (8 atoms): 13 s on 4 vCPUs (AMD EPYC).", "r²SCAN single point, 4 runs (8 atoms): from 3 s (192 k-points, light settings) to 38 s (486 k-points) on 4 vCPUs, summing to 64 s.", "r²SCAN relaxation (8 atoms, 192 k-points, 7 steps): 10 s on 4 vCPUs (AMD EPYC 9R45).", "r²SCAN single point with band energies, 4 runs (8 atoms, 216 k-points): from 5 s (bands at 10 k-points) to 23 s (bands at 126 k-points) on 4 vCPUs, summing to 57 s.", "r²SCAN single point with density of states (8 atoms, 147 k-points, 1,176-point k-mesh for the density of states): 9 s on 4 vCPUs (Intel Xeon 6975P-C).", "r²SCAN+SOC single point with density of states (8 atoms, 147 k-points, 1,176-point k-mesh for the density of states): 3.2 min on 4 vCPUs (Intel Xeon 6975P-C).", "r²SCAN+SOC single point with band energies (8 atoms, 147 k-points, bands at 13 k-points): 12 s on 4 vCPUs (Intel Xeon 6975P-C).", "Together these used 24 vCPU-minutes."]}}